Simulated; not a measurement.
{"material": "amorphous B₀.₅Ba₀.₅O₀.₉₁N₀.₂₃ on GaN", "family": "amorphous insulators on GaN and silicon carbide", "design": {"channel": "GaN", "host": "Ba", "guest": "B", "share": 0.5, "nitrogen": 0.2}, "what": "one periodic stack of amorphous B₀.₅Ba₀.₅O₀.₉₁N₀.₂₃ and GaN(0001), with two interfaces", "formula": "Ba28Ga120B28H18N134O58", "method": "Quenched from the melt with the learned potential PET-MAD, and partly relaxed in r²SCAN with the channel's inner planes held. The barriers use this stack's line-up, HSE06 edges for the channel, and dielectric-dependent PBE0 edges for the vibrating glass. The channel is two mirrored halves, whose backs are capped with hydrogen and face each other across a gap.", "check_against_measurements": {"summary": "Barriers for holes were compared with 18 photoemission values from three groups, mostly of simple oxides on GaN. A change of insulator within one group's values was 0.63 eV off, against 1.03 eV for predicting no change, but among the metal oxides alone it was hardly better than predicting no change. Barriers for electrons failed the same check (1.6 eV off, no better than no change), and oxynitrides, the interface's own dipole and the other properties are unchecked.", "properties": {"barrier for holes": {"bar": "missed, with an error in a change of 0.63 eV, where 0.5 was allowed and predicting no change gives 1.03", "least_change_taken_as_resolved": "0.65 eV"}}, "failed": {"barrier for electrons": "an error in a change of 1.63 eV, against a bar of 0.50 and 1.60 for predicting no change"}}, "known_limit": "Against 12 measured cases on GaN and SiC, ten of this method's conduction edges were within about 0.8 eV, as often high as low. MgO's was about 3 eV too low, and that of an oxide of Al and Ti 1.5 eV too high. So a change in the barrier for electrons between insulators was no better than predicting none.", "caveats": ["By our own rule, a cell is partly crystallised if its cations' strongest Bragg peak is over half a perfect crystal's. Glassy ones have 0.15 to 0.4 of it, and some lie between.", "The hybrid's gaps of these glasses can miss those of real films by about 2 eV either way. Silica's is 9.9 eV against a measured 8.9 (Afanas'ev and Stesmans, 2000), and MgO's barriers on GaN are 2.3 eV for holes and 0.1 for electrons, against a measured 1.2 and 2.8 (Supardan and colleagues, 2019)."], "quench_ps": 13.8, "partly_crystallised": false, "strongest_bragg_peak_of_the_cations": 0.138, "barriers_ev": {"electrons": 2.551, "holes": -0.383}, "r2scan_gap_at_one_k_point_ev": 0.79, "largest_force_left_ev_angstrom": 0.146, "structure_from_learned_potential": {"lattice_angstrom": [[9.567, 5.524, 0.0], [-9.567, 5.524, 0.0], [0.0, 0.0, 53.651]], "sites_fractional": [["Ga", 0.0064, 0.4958, 0.5223], ["Ga", 0.164, 0.8327, 0.5172], ["Ga", 0.0022, 0.0009, 0.5227], ["Ga", 0.1628, 0.3262, 0.5232], ["Ga", 0.3459, 0.6665, 0.5239], ["Ga", 0.349, 0.1907, 0.5235], ["Ga", 0.4894, 0.4766, 0.5242], ["Ga", 0.6621, 0.8324, 0.5223], ["Ga", 0.4971, 0.003, 0.5258], ["Ga", 0.6737, 0.3446, 0.5224], ["Ga", 0.8026, 0.6293, 0.5248], ["Ga", 0.831, 0.1678, 0.5224], ["N", 0.1746, 0.6679, 0.5129], ["N", 0.3298, 0.0062, 0.5124], ["N", 0.1706, 0.165, 0.5109], ["N", 0.3296, 0.4934, 0.5116], ["N", 0.4993, 0.8389, 0.5109], ["N", 0.5098, 0.3327, 0.5069], ["N", 0.6553, 0.659, 0.5125], ["N", 0.8329, 0.9993, 0.5119], ["N", 0.6649, 0.1691, 0.5123], ["N", 0.8473, 0.5005, 0.5094], ["N", 0.9868, 0.8205, 0.5142], ["N", 0.9996, 0.3291, 0.5095], ["Ga", 0.1678, 0.6647, 0.4744], ["Ga", 0.3359, 0.0039, 0.4748], ["Ga", 0.1683, 0.1674, 0.4746], ["Ga", 0.3332, 0.4985, 0.4751], ["Ga", 0.4996, 0.8345, 0.4748], ["Ga", 0.5011, 0.3335, 0.4726], ["Ga", 0.6645, 0.6648, 0.4752], ["Ga", 0.8329, 0.0003, 0.4747], ["Ga", 0.6661, 0.1676, 0.4752], ["Ga", 0.8345, 0.4997, 0.4738], ["Ga", 0.9959, 0.8312, 0.4748], ["Ga", 0.0001, 0.3325, 0.4739], ["N", 0.0, 0.5, 0.4626], ["N", 0.1667, 0.8333, 0.4626], ["N", 0.0, 0.0, 0.4626], ["N", 0.1667, 0.3333, 0.4626], ["N", 0.3333, 0.6667, 0.4626], ["N", 0.3333, 0.1667, 0.4626], ["N", 0.5, 0.5, 0.4626], ["N", 0.6667, 0.8333, 0.4626], ["N", 0.5, 0.0, 0.4626], ["N", 0.6667, 0.3333, 0.4626], ["N", 0.8333, 0.6667, 0.4626], ["N", 0.8333, 0.1667, 0.4626], ["Ga", 0.0, 0.5, 0.4261], ["Ga", 0.1667, 0.8333, 0.4261], ["Ga", 0.0, 0.0, 0.4261], ["Ga", 0.1667, 0.3333, 0.4261], ["Ga", 0.3333, 0.6667, 0.4261], ["Ga", 0.3333, 0.1667, 0.4261], ["Ga", 0.5, 0.5, 0.4261], ["Ga", 0.6667, 0.8333, 0.4261], ["Ga", 0.5, 0.0, 0.4261], ["Ga", 0.6667, 0.3333, 0.4261], ["Ga", 0.8333, 0.6667, 0.4261], ["Ga", 0.8333, 0.1667, 0.4261], ["N", 0.1667, 0.6667, 0.4142], ["N", 0.3333, 1.0, 0.4142], ["N", 0.1667, 0.1667, 0.4142], ["N", 0.3333, 0.5, 0.4142], ["N", 0.5, 0.8333, 0.4142], ["N", 0.5, 0.3333, 0.4142], ["N", 0.6667, 0.6667, 0.4142], ["N", 0.8333, 1.0, 0.4142], ["N", 0.6667, 0.1667, 0.4142], ["N", 0.8333, 0.5, 0.4142], ["N", 0.0, 0.8333, 0.4142], ["N", 1.0, 0.3333, 0.4142], ["Ga", 0.1667, 0.6667, 0.3777], ["Ga", 0.3333, 1.0, 0.3777], ["Ga", 0.1667, 0.1667, 0.3777], ["Ga", 0.3333, 0.5, 0.3777], ["Ga", 0.5, 0.8333, 0.3777], ["Ga", 0.5, 0.3333, 0.3777], ["Ga", 0.6667, 0.6667, 0.3777], ["Ga", 0.8333, 1.0, 0.3777], ["Ga", 0.6667, 0.1667, 0.3777], ["Ga", 0.8333, 0.5, 0.3777], ["Ga", 0.0, 0.8333, 0.3777], ["Ga", 1.0, 0.3333, 0.3777], ["N", 0.0, 0.5, 0.3658], ["N", 0.1667, 0.8333, 0.3658], ["N", 0.0, 0.0, 0.3658], ["N", 0.1667, 0.3333, 0.3658], ["N", 0.3333, 0.6667, 0.3658], ["N", 0.3333, 0.1667, 0.3658], ["N", 0.5, 0.5, 0.3658], ["N", 0.6667, 0.8333, 0.3658], ["N", 0.5, 0.0, 0.3658], ["N", 0.6667, 0.3333, 0.3658], ["N", 0.8333, 0.6667, 0.3658], ["N", 0.8333, 0.1667, 0.3658], ["Ga", 0.0, 0.5, 0.3293], ["Ga", 0.1667, 0.8333, 0.3293], ["Ga", 0.0, 0.0, 0.3293], ["Ga", 0.1667, 0.3333, 0.3293], ["Ga", 0.3333, 0.6667, 0.3293], ["Ga", 0.3333, 0.1667, 0.3293], ["Ga", 0.5, 0.5, 0.3293], ["Ga", 0.6667, 0.8333, 0.3293], ["Ga", 0.5, 0.0, 0.3293], ["Ga", 0.6667, 0.3333, 0.3293], ["Ga", 0.8333, 0.6667, 0.3293], ["Ga", 0.8333, 0.1667, 0.3293], ["N", 0.1667, 0.6667, 0.3174], ["N", 0.3333, 1.0, 0.3174], ["N", 0.1667, 0.1667, 0.3174], ["N", 0.3333, 0.5, 0.3174], ["N", 0.5, 0.8333, 0.3174], ["N", 0.5, 0.3333, 0.3174], ["N", 0.6667, 0.6667, 0.3174], ["N", 0.8333, 1.0, 0.3174], ["N", 0.6667, 0.1667, 0.3174], ["N", 0.8333, 0.5, 0.3174], ["N", 0.0, 0.8333, 0.3174], ["N", 1.0, 0.3333, 0.3174], ["H", 0.3333, 1.0, 0.2984], ["H", 0.1667, 0.1667, 0.2984], ["H", 0.3333, 0.5, 0.2984], ["H", 0.5, 0.8333, 0.2984], ["H", 0.6667, 0.6667, 0.2984], ["H", 0.6667, 0.1667, 0.2984], ["H", 0.8333, 0.5, 0.2984], ["H", 0.0, 0.8333, 0.2984], ["H", 1.0, 0.3333, 0.2984], ["Ga", 0.0004, 0.4945, 0.9995], ["Ga", 0.1677, 0.8351, 0.0004], ["Ga", 0.0008, 0.9965, 0.0009], ["Ga", 0.1735, 0.3342, 0.9997], ["Ga", 0.3377, 0.6737, 0.0006], ["Ga", 0.3347, 0.1706, 0.0007], ["Ga", 0.5079, 0.5096, 0.9996], ["Ga", 0.6673, 0.8348, 0.0029], ["Ga", 0.5081, 0.0066, 0.0003], ["Ga", 0.6619, 0.3194, 0.9959], ["Ga", 0.8374, 0.6641, 0.0007], ["Ga", 0.8404, 0.1733, 0.0011], ["N", 0.1666, 0.6667, 0.0107], ["N", 0.3369, 0.0029, 0.011], ["N", 0.1653, 0.165, 0.0121], ["N", 0.3383, 0.5056, 0.011], ["N", 0.5017, 0.836, 0.0135], ["N", 0.5036, 0.3389, 0.0106], ["N", 0.6742, 0.6711, 0.0124], ["N", 0.8357, 0.0018, 0.0114], ["N", 0.6726, 0.1674, 0.013], ["N", 0.8302, 0.4921, 0.0101], ["N", 0.0018, 0.8318, 0.0135], ["N", 0.01, 0.3358, 0.0128], ["Ga", 0.1661, 0.6663, 0.0481], ["Ga", 0.334, 0.0004, 0.0482], ["Ga", 0.1664, 0.1666, 0.0486], ["Ga", 0.3341, 0.5007, 0.0481], ["Ga", 0.4999, 0.834, 0.0493], ["Ga", 0.5019, 0.3346, 0.0476], ["Ga", 0.6678, 0.6668, 0.0489], ["Ga", 0.8341, 0.001, 0.0486], ["Ga", 0.6674, 0.1675, 0.0486], ["Ga", 0.8321, 0.4976, 0.0474], ["Ga", 0.0001, 0.833, 0.0491], ["Ga", 0.0017, 0.3339, 0.0487], ["N", 0.0, 0.5, 0.0603], ["N", 0.1667, 0.8333, 0.0603], ["N", 0.0, 0.0, 0.0603], ["N", 0.1667, 0.3333, 0.0603], ["N", 0.3333, 0.6667, 0.0603], ["N", 0.3333, 0.1667, 0.0603], ["N", 0.5, 0.5, 0.0603], ["N", 0.6667, 0.8333, 0.0603], ["N", 0.5, 0.0, 0.0603], ["N", 0.6667, 0.3333, 0.0603], ["N", 0.8333, 0.6667, 0.0603], ["N", 0.8333, 0.1667, 0.0603], ["Ga", 0.0, 0.5, 0.0968], ["Ga", 0.1667, 0.8333, 0.0968], ["Ga", 0.0, 0.0, 0.0968], ["Ga", 0.1667, 0.3333, 0.0968], ["Ga", 0.3333, 0.6667, 0.0968], ["Ga", 0.3333, 0.1667, 0.0968], ["Ga", 0.5, 0.5, 0.0968], ["Ga", 0.6667, 0.8333, 0.0968], ["Ga", 0.5, 0.0, 0.0968], ["Ga", 0.6667, 0.3333, 0.0968], ["Ga", 0.8333, 0.6667, 0.0968], ["Ga", 0.8333, 0.1667, 0.0968], ["N", 0.1667, 0.6667, 0.1087], ["N", 0.3333, 1.0, 0.1087], ["N", 0.1667, 0.1667, 0.1087], ["N", 0.3333, 0.5, 0.1087], ["N", 0.5, 0.8333, 0.1087], ["N", 0.5, 0.3333, 0.1087], ["N", 0.6667, 0.6667, 0.1087], ["N", 0.8333, 1.0, 0.1087], ["N", 0.6667, 0.1667, 0.1087], ["N", 0.8333, 0.5, 0.1087], ["N", 0.0, 0.8333, 0.1087], ["N", 1.0, 0.3333, 0.1087], ["Ga", 0.1667, 0.6667, 0.1452], ["Ga", 0.3333, 1.0, 0.1452], ["Ga", 0.1667, 0.1667, 0.1452], ["Ga", 0.3333, 0.5, 0.1452], ["Ga", 0.5, 0.8333, 0.1452], ["Ga", 0.5, 0.3333, 0.1452], ["Ga", 0.6667, 0.6667, 0.1452], ["Ga", 0.8333, 1.0, 0.1452], ["Ga", 0.6667, 0.1667, 0.1452], ["Ga", 0.8333, 0.5, 0.1452], ["Ga", 0.0, 0.8333, 0.1452], ["Ga", 1.0, 0.3333, 0.1452], ["N", 0.0, 0.5, 0.1572], ["N", 0.1667, 0.8333, 0.1572], ["N", 0.0, 0.0, 0.1572], ["N", 0.1667, 0.3333, 0.1572], ["N", 0.3333, 0.6667, 0.1572], ["N", 0.3333, 0.1667, 0.1572], ["N", 0.5, 0.5, 0.1572], ["N", 0.6667, 0.8333, 0.1572], ["N", 0.5, 0.0, 0.1572], ["N", 0.6667, 0.3333, 0.1572], ["N", 0.8333, 0.6667, 0.1572], ["N", 0.8333, 0.1667, 0.1572], ["Ga", 0.0, 0.5, 0.1936], ["Ga", 0.1667, 0.8333, 0.1936], ["Ga", 0.0, 0.0, 0.1936], ["Ga", 0.1667, 0.3333, 0.1936], ["Ga", 0.3333, 0.6667, 0.1936], ["Ga", 0.3333, 0.1667, 0.1936], ["Ga", 0.5, 0.5, 0.1936], ["Ga", 0.6667, 0.8333, 0.1936], ["Ga", 0.5, 0.0, 0.1936], ["Ga", 0.6667, 0.3333, 0.1936], ["Ga", 0.8333, 0.6667, 0.1936], ["Ga", 0.8333, 0.1667, 0.1936], ["N", 0.1667, 0.6667, 0.2056], ["N", 0.3333, 1.0, 0.2056], ["N", 0.1667, 0.1667, 0.2056], ["N", 0.3333, 0.5, 0.2056], ["N", 0.5, 0.8333, 0.2056], ["N", 0.5, 0.3333, 0.2056], ["N", 0.6667, 0.6667, 0.2056], ["N", 0.8333, 1.0, 0.2056], ["N", 0.6667, 0.1667, 0.2056], ["N", 0.8333, 0.5, 0.2056], ["N", 0.0, 0.8333, 0.2056], ["N", 1.0, 0.3333, 0.2056], ["H", 0.3333, 1.0, 0.2246], ["H", 0.1667, 0.1667, 0.2246], ["H", 0.3333, 0.5, 0.2246], ["H", 0.5, 0.8333, 0.2246], ["H", 0.6667, 0.6667, 0.2246], ["H", 0.6667, 0.1667, 0.2246], ["H", 0.8333, 0.5, 0.2246], ["H", 0.0, 0.8333, 0.2246], ["H", 1.0, 0.3333, 0.2246], ["O", 0.3303, 0.2986, 0.6345], ["O", 0.7319, 0.8063, 0.7274], ["O", 0.4361, 0.9671, 0.6206], ["O", 0.1225, 0.1548, 0.593], ["B", 0.56, 0.3794, 0.5646], ["Ba", 0.6708, 0.466, 0.9309], ["N", 0.4809, 0.2533, 0.7655], ["O", 0.3947, 0.1278, 0.6904], ["B", 0.5272, 0.9812, 0.7655], ["O", 0.4799, 0.0144, 0.5587], ["N", 0.5345, 0.9922, 0.965], ["O", 0.9888, 0.7435, 0.8864], ["O", 0.9814, 0.9446, 0.9666], ["Ba", 0.852, 0.0159, 0.9329], ["B", 0.2846, 0.304, 0.9093], ["Ba", 0.6292, 0.2083, 0.8041], ["Ba", 0.1376, 0.307, 0.82], ["B", 0.9931, 0.3197, 0.5582], ["B", 0.9956, 0.8263, 0.9653], ["B", 0.3781, 0.2187, 0.8361], ["Ba", 0.6628, 0.0487, 0.5924], ["O", 0.65, 0.7094, 0.9298], ["B", 0.8071, 0.2196, 0.6512], ["Ba", 0.0402, 0.1021, 0.6379], ["Ba", 0.3192, 0.058, 0.586], ["O", 0.3717, 0.5282, 0.6438], ["O", 0.5642, 0.3312, 0.5879], ["N", 0.5099, 0.31, 0.8429], ["Ba", 0.4196, 0.7335, 0.8148], ["N", 0.4389, 0.9368, 0.784], ["Ba", 0.8207, 0.2547, 0.8879], ["Ba", 0.5495, 0.8084, 0.6441], ["O", 0.0725, 0.0075, 0.7527], ["B", 0.081, 0.1522, 0.5693], ["O", 0.9083, 0.8621, 0.6967], ["B", 0.1174, 0.6223, 0.7849], ["O", 0.547, 0.5653, 0.9659], ["O", 0.3635, 0.3308, 0.9317], ["O", 0.8813, 0.2011, 0.9674], ["B", 0.2568, 0.4195, 0.872], ["O", 0.3413, 0.4234, 0.8936], ["O", 0.7822, 0.2694, 0.6291], ["B", 0.5059, 0.8513, 0.9641], ["O", 0.7585, 0.4928, 0.7079], ["O", 0.6345, 0.1226, 0.9265], ["B", 0.6159, 0.1361, 0.9514], ["O", 0.9202, 0.0391, 0.8186], ["N", 0.2499, 0.1314, 0.8284], ["N", 0.251, 0.2639, 0.7542], ["O", 0.0226, 0.4581, 0.5566], ["O", 0.7925, 0.9519, 0.6202], ["O", 0.92, 0.6801, 0.6165], ["O", 0.0395, 0.8645, 0.6456], ["Ba", 0.4799, 0.5129, 0.703], ["Ba", 0.3285, 0.0161, 0.9341], ["N", 0.6342, 0.2633, 0.9626], ["B", 0.8826, 0.488, 0.7065], ["O", 0.187, 0.7452, 0.9099], ["O", 0.755, 0.8353, 0.842], ["O", 0.6924, 0.2527, 0.8494], ["B", 0.0863, 0.7409, 0.8978], ["B", 0.6214, 0.3164, 0.8584], ["O", 0.6618, 0.3947, 0.8802], ["N", 0.422, 0.3372, 0.5525], ["N", 0.1121, 0.3173, 0.8721], ["O", 0.5345, 0.7152, 0.5938], ["B", 0.5221, 0.7354, 0.5693], ["Ba", 0.2208, 0.5328, 0.931], ["O", 0.0102, 0.4586, 0.9659], ["Ba", 0.8257, 0.8185, 0.5894], ["B", 0.6579, 0.6413, 0.7942], ["O", 0.6975, 0.139, 0.6673], ["B", 0.1124, 0.1472, 0.7488], ["N", 0.6964, 0.4727, 0.5509], ["B", 0.0676, 0.198, 0.8887], ["B", 0.6041, 0.6885, 0.9528], ["O", 0.0023, 0.6101, 0.6991], ["B", 0.0498, 0.7894, 0.6254], ["Ba", 0.8091, 0.6485, 0.6635], ["O", 0.7669, 0.6978, 0.7811], ["Ba", 0.1284, 0.4473, 0.7409], ["Ba", 0.5834, 0.2244, 0.7208], ["O", 0.9286, 0.0904, 0.8878], ["O", 0.2645, 0.5084, 0.7034], ["Ba", 0.0138, 0.9631, 0.8568], ["O", 0.6269, 0.0394, 0.7491], ["O", 0.9677, 0.3249, 0.9296], ["N", 0.1803, 0.825, 0.6144], ["O", 0.3965, 0.6567, 0.5568], ["B", 0.2962, 0.2837, 0.9552], ["O", 0.1298, 0.8442, 0.966], ["O", 0.6697, 0.7659, 0.6841], ["Ba", 0.8134, 0.9655, 0.7686], ["O", 0.225, 0.3437, 0.9653], ["Ba", 0.2329, 0.9935, 0.7857], ["O", 0.3141, 0.1834, 0.9664], ["O", 0.0831, 0.7048, 0.7737], ["O", 0.5482, 0.5876, 0.8072], ["O", 0.8786, 0.6948, 0.9662], ["Ba", 0.1871, 0.9007, 0.6855], ["B", 0.7692, 0.8134, 0.7028], ["N", 0.1605, 0.1798, 0.9056], ["O", 0.0074, 0.176, 0.742], ["Ba", 0.8405, 0.4511, 0.5927], ["Ba", 0.3284, 0.437, 0.5922], ["O", 0.8865, 0.3697, 0.7137], ["O", 0.6196, 0.8181, 0.966], ["O", 0.5363, 0.4603, 0.6576], ["O", 0.3284, 0.5147, 0.8538], ["O", 0.0235, 0.0231, 0.5571], ["Ba", 0.8484, 0.1207, 0.7016], ["B", 0.3028, 0.8629, 0.6291], ["Ba", 0.9168, 0.7288, 0.7389], ["Ba", 0.1508, 0.5238, 0.6661], ["B", 0.3719, 0.2657, 0.7597], ["B", 0.7819, 0.9379, 0.8244], ["O", 0.8528, 0.2151, 0.5576], ["O", 0.2984, 0.8021, 0.6523], ["Ba", 0.5118, 0.2058, 0.6488], ["Ba", 0.5877, 0.5745, 0.8594], ["B", 0.412, 0.4279, 0.6454], ["O", 0.6454, 0.8331, 0.5569], ["B", 0.9475, 0.3273, 0.9544], ["N", 0.1548, 0.537, 0.7946], ["N", 0.1027, 0.2845, 0.5579], ["O", 0.6761, 0.9389, 0.811], ["O", 0.3744, 0.7341, 0.9658], ["O", 0.942, 0.2517, 0.6584]]}, "structure_after_r2scan": {"lattice_angstrom": [[9.567, 5.524, 0.0], [-9.567, 5.524, 0.0], [0.0, 0.0, 53.651]], "sites_fractional": [["Ga", 0.0053, 0.4955, 0.5225], ["Ga", 0.1646, 0.8337, 0.5179], ["Ga", 0.0031, 0.0029, 0.5233], ["Ga", 0.1632, 0.3276, 0.524], ["Ga", 0.3457, 0.6672, 0.5244], ["Ga", 0.3488, 0.1915, 0.5239], ["Ga", 0.4891, 0.4774, 0.5242], ["Ga", 0.6617, 0.8327, 0.5229], ["Ga", 0.4975, 0.0043, 0.5259], ["Ga", 0.6735, 0.3451, 0.5226], ["Ga", 0.8026, 0.6295, 0.5253], ["Ga", 0.8307, 0.1678, 0.5228], ["N", 0.1742, 0.6683, 0.5129], ["N", 0.3298, 0.0067, 0.5123], ["N", 0.1709, 0.1669, 0.511], ["N", 0.3295, 0.4944, 0.5116], ["N", 0.4993, 0.8393, 0.511], ["N", 0.5099, 0.3332, 0.5069], ["N", 0.6558, 0.6599, 0.5125], ["N", 0.8329, 0.9996, 0.5121], ["N", 0.6657, 0.17, 0.5121], ["N", 0.8471, 0.5013, 0.5093], ["N", 0.9879, 0.8225, 0.5141], ["N", 0.9999, 0.3294, 0.5097], ["Ga", 0.1679, 0.6648, 0.4747], ["Ga", 0.3357, 0.004, 0.475], ["Ga", 0.1684, 0.1679, 0.4749], ["Ga", 0.3328, 0.4985, 0.4753], ["Ga", 0.4997, 0.8346, 0.475], ["Ga", 0.5011, 0.3335, 0.4728], ["Ga", 0.6644, 0.6649, 0.4755], ["Ga", 0.8329, 0.0004, 0.4751], ["Ga", 0.6662, 0.1678, 0.4754], ["Ga", 0.8346, 0.4999, 0.474], ["Ga", 0.9957, 0.8312, 0.4752], ["Ga", 0.0002, 0.3325, 0.4742], ["N", 0.0, 0.5, 0.4626], ["N", 0.1667, 0.8333, 0.4626], ["N", 0.0, 0.0, 0.4626], ["N", 0.1667, 0.3333, 0.4626], ["N", 0.3333, 0.6667, 0.4626], ["N", 0.3333, 0.1667, 0.4626], ["N", 0.5, 0.5, 0.4626], ["N", 0.6667, 0.8333, 0.4626], ["N", 0.5, 0.0, 0.4626], ["N", 0.6667, 0.3333, 0.4626], ["N", 0.8333, 0.6667, 0.4626], ["N", 0.8333, 0.1667, 0.4626], ["Ga", 0.0, 0.5, 0.4261], ["Ga", 0.1667, 0.8333, 0.4261], ["Ga", 0.0, 0.0, 0.4261], ["Ga", 0.1667, 0.3333, 0.4261], ["Ga", 0.3333, 0.6667, 0.4261], ["Ga", 0.3333, 0.1667, 0.4261], ["Ga", 0.5, 0.5, 0.4261], ["Ga", 0.6667, 0.8333, 0.4261], ["Ga", 0.5, 0.0, 0.4261], ["Ga", 0.6667, 0.3333, 0.4261], ["Ga", 0.8333, 0.6667, 0.4261], ["Ga", 0.8333, 0.1667, 0.4261], ["N", 0.1667, 0.6667, 0.4142], ["N", 0.3333, 1.0, 0.4142], ["N", 0.1667, 0.1667, 0.4142], ["N", 0.3333, 0.5, 0.4142], ["N", 0.5, 0.8333, 0.4142], ["N", 0.5, 0.3333, 0.4142], ["N", 0.6667, 0.6667, 0.4142], ["N", 0.8333, 1.0, 0.4142], ["N", 0.6667, 0.1667, 0.4142], ["N", 0.8333, 0.5, 0.4142], ["N", 0.0, 0.8333, 0.4142], ["N", 1.0, 0.3333, 0.4142], ["Ga", 0.1667, 0.6667, 0.3777], ["Ga", 0.3333, 1.0, 0.3777], ["Ga", 0.1667, 0.1667, 0.3777], ["Ga", 0.3333, 0.5, 0.3777], ["Ga", 0.5, 0.8333, 0.3777], ["Ga", 0.5, 0.3333, 0.3777], ["Ga", 0.6667, 0.6667, 0.3777], ["Ga", 0.8333, 1.0, 0.3777], ["Ga", 0.6667, 0.1667, 0.3777], ["Ga", 0.8333, 0.5, 0.3777], ["Ga", 0.0, 0.8333, 0.3777], ["Ga", 1.0, 0.3333, 0.3777], ["N", 0.0, 0.5, 0.3658], ["N", 0.1667, 0.8333, 0.3658], ["N", 0.0, 0.0, 0.3658], ["N", 0.1667, 0.3333, 0.3658], ["N", 0.3333, 0.6667, 0.3658], ["N", 0.3333, 0.1667, 0.3658], ["N", 0.5, 0.5, 0.3658], ["N", 0.6667, 0.8333, 0.3658], ["N", 0.5, 0.0, 0.3658], ["N", 0.6667, 0.3333, 0.3658], ["N", 0.8333, 0.6667, 0.3658], ["N", 0.8333, 0.1667, 0.3658], ["Ga", 0.0, 0.5, 0.3293], ["Ga", 0.1667, 0.8333, 0.3293], ["Ga", 0.0, 0.0, 0.3293], ["Ga", 0.1667, 0.3333, 0.3293], ["Ga", 0.3333, 0.6667, 0.3293], ["Ga", 0.3333, 0.1667, 0.3293], ["Ga", 0.5, 0.5, 0.3293], ["Ga", 0.6667, 0.8333, 0.3293], ["Ga", 0.5, 0.0, 0.3293], ["Ga", 0.6667, 0.3333, 0.3293], ["Ga", 0.8333, 0.6667, 0.3293], ["Ga", 0.8333, 0.1667, 0.3293], ["N", 0.1667, 0.6667, 0.3174], ["N", 0.3333, 1.0, 0.3174], ["N", 0.1667, 0.1667, 0.3174], ["N", 0.3333, 0.5, 0.3174], ["N", 0.5, 0.8333, 0.3174], ["N", 0.5, 0.3333, 0.3174], ["N", 0.6667, 0.6667, 0.3174], ["N", 0.8333, 1.0, 0.3174], ["N", 0.6667, 0.1667, 0.3174], ["N", 0.8333, 0.5, 0.3174], ["N", 0.0, 0.8333, 0.3174], ["N", 1.0, 0.3333, 0.3174], ["H", 0.3333, 1.0, 0.2984], ["H", 0.1667, 0.1667, 0.2984], ["H", 0.3333, 0.5, 0.2984], ["H", 0.5, 0.8333, 0.2984], ["H", 0.6667, 0.6667, 0.2984], ["H", 0.6667, 0.1667, 0.2984], ["H", 0.8333, 0.5, 0.2984], ["H", 0.0, 0.8333, 0.2984], ["H", 1.0, 0.3333, 0.2984], ["Ga", 0.9979, 0.495, 0.9995], ["Ga", 0.1679, 0.8362, 0.9997], ["Ga", 0.0005, 0.9975, 0.0007], ["Ga", 0.1709, 0.3342, 0.9995], ["Ga", 0.3363, 0.6733, 0.0004], ["Ga", 0.3339, 0.1721, 0.0], ["Ga", 0.5063, 0.5092, 0.9995], ["Ga", 0.6658, 0.8345, 0.0023], ["Ga", 0.5073, 0.0069, 0.0], ["Ga", 0.6603, 0.3204, 0.9959], ["Ga", 0.8371, 0.6655, 0.0005], ["Ga", 0.8385, 0.1737, 0.0006], ["N", 0.1656, 0.6672, 0.0107], ["N", 0.3362, 0.0042, 0.0108], ["N", 0.1645, 0.1659, 0.0121], ["N", 0.3367, 0.5054, 0.011], ["N", 0.5008, 0.8359, 0.0134], ["N", 0.5021, 0.3394, 0.0108], ["N", 0.6733, 0.6716, 0.0123], ["N", 0.8346, 0.002, 0.0111], ["N", 0.6715, 0.1674, 0.013], ["N", 0.8291, 0.4937, 0.0104], ["N", 0.0021, 0.8329, 0.0134], ["N", 0.0079, 0.3359, 0.0127], ["Ga", 0.166, 0.6665, 0.0479], ["Ga", 0.3338, 0.0007, 0.0479], ["Ga", 0.1664, 0.1668, 0.0484], ["Ga", 0.3338, 0.5006, 0.048], ["Ga", 0.4998, 0.8341, 0.0491], ["Ga", 0.5014, 0.3346, 0.0475], ["Ga", 0.6677, 0.6669, 0.0486], ["Ga", 0.8338, 0.001, 0.0483], ["Ga", 0.6673, 0.1673, 0.0485], ["Ga", 0.8318, 0.4978, 0.0474], ["Ga", 0.0002, 0.8331, 0.0489], ["Ga", 0.0015, 0.3338, 0.0485], ["N", 0.0, 0.5, 0.0603], ["N", 0.1667, 0.8333, 0.0603], ["N", 0.0, 0.0, 0.0603], ["N", 0.1667, 0.3333, 0.0603], ["N", 0.3333, 0.6667, 0.0603], ["N", 0.3333, 0.1667, 0.0603], ["N", 0.5, 0.5, 0.0603], ["N", 0.6667, 0.8333, 0.0603], ["N", 0.5, 0.0, 0.0603], ["N", 0.6667, 0.3333, 0.0603], ["N", 0.8333, 0.6667, 0.0603], ["N", 0.8333, 0.1667, 0.0603], ["Ga", 0.0, 0.5, 0.0968], ["Ga", 0.1667, 0.8333, 0.0968], ["Ga", 0.0, 0.0, 0.0968], ["Ga", 0.1667, 0.3333, 0.0968], ["Ga", 0.3333, 0.6667, 0.0968], ["Ga", 0.3333, 0.1667, 0.0968], ["Ga", 0.5, 0.5, 0.0968], ["Ga", 0.6667, 0.8333, 0.0968], ["Ga", 0.5, 0.0, 0.0968], ["Ga", 0.6667, 0.3333, 0.0968], ["Ga", 0.8333, 0.6667, 0.0968], ["Ga", 0.8333, 0.1667, 0.0968], ["N", 0.1667, 0.6667, 0.1087], ["N", 0.3333, 1.0, 0.1087], ["N", 0.1667, 0.1667, 0.1087], ["N", 0.3333, 0.5, 0.1087], ["N", 0.5, 0.8333, 0.1087], ["N", 0.5, 0.3333, 0.1087], ["N", 0.6667, 0.6667, 0.1087], ["N", 0.8333, 1.0, 0.1087], ["N", 0.6667, 0.1667, 0.1087], ["N", 0.8333, 0.5, 0.1087], ["N", 0.0, 0.8333, 0.1087], ["N", 1.0, 0.3333, 0.1087], ["Ga", 0.1667, 0.6667, 0.1452], ["Ga", 0.3333, 1.0, 0.1452], ["Ga", 0.1667, 0.1667, 0.1452], ["Ga", 0.3333, 0.5, 0.1452], ["Ga", 0.5, 0.8333, 0.1452], ["Ga", 0.5, 0.3333, 0.1452], ["Ga", 0.6667, 0.6667, 0.1452], ["Ga", 0.8333, 1.0, 0.1452], ["Ga", 0.6667, 0.1667, 0.1452], ["Ga", 0.8333, 0.5, 0.1452], ["Ga", 0.0, 0.8333, 0.1452], ["Ga", 1.0, 0.3333, 0.1452], ["N", 0.0, 0.5, 0.1572], ["N", 0.1667, 0.8333, 0.1572], ["N", 0.0, 0.0, 0.1572], ["N", 0.1667, 0.3333, 0.1572], ["N", 0.3333, 0.6667, 0.1572], ["N", 0.3333, 0.1667, 0.1572], ["N", 0.5, 0.5, 0.1572], ["N", 0.6667, 0.8333, 0.1572], ["N", 0.5, 0.0, 0.1572], ["N", 0.6667, 0.3333, 0.1572], ["N", 0.8333, 0.6667, 0.1572], ["N", 0.8333, 0.1667, 0.1572], ["Ga", 0.0, 0.5, 0.1936], ["Ga", 0.1667, 0.8333, 0.1936], ["Ga", 0.0, 0.0, 0.1936], ["Ga", 0.1667, 0.3333, 0.1936], ["Ga", 0.3333, 0.6667, 0.1936], ["Ga", 0.3333, 0.1667, 0.1936], ["Ga", 0.5, 0.5, 0.1936], ["Ga", 0.6667, 0.8333, 0.1936], ["Ga", 0.5, 0.0, 0.1936], ["Ga", 0.6667, 0.3333, 0.1936], ["Ga", 0.8333, 0.6667, 0.1936], ["Ga", 0.8333, 0.1667, 0.1936], ["N", 0.1667, 0.6667, 0.2056], ["N", 0.3333, 1.0, 0.2056], ["N", 0.1667, 0.1667, 0.2056], ["N", 0.3333, 0.5, 0.2056], ["N", 0.5, 0.8333, 0.2056], ["N", 0.5, 0.3333, 0.2056], ["N", 0.6667, 0.6667, 0.2056], ["N", 0.8333, 1.0, 0.2056], ["N", 0.6667, 0.1667, 0.2056], ["N", 0.8333, 0.5, 0.2056], ["N", 0.0, 0.8333, 0.2056], ["N", 1.0, 0.3333, 0.2056], ["H", 0.3333, 1.0, 0.2246], ["H", 0.1667, 0.1667, 0.2246], ["H", 0.3333, 0.5, 0.2246], ["H", 0.5, 0.8333, 0.2246], ["H", 0.6667, 0.6667, 0.2246], ["H", 0.6667, 0.1667, 0.2246], ["H", 0.8333, 0.5, 0.2246], ["H", 0.0, 0.8333, 0.2246], ["H", 1.0, 0.3333, 0.2246], ["O", 0.3229, 0.3054, 0.6374], ["O", 0.7035, 0.7977, 0.7271], ["O", 0.4229, 0.9681, 0.6209], ["O", 0.1237, 0.158, 0.5937], ["B", 0.5579, 0.3848, 0.5649], ["Ba", 0.6725, 0.4689, 0.9301], ["N", 0.4155, 0.2229, 0.7728], ["O", 0.3838, 0.1012, 0.6938], ["B", 0.4614, 0.9489, 0.766], ["O", 0.4809, 0.0227, 0.5585], ["N", 0.5322, 0.9924, 0.9649], ["O", 0.9372, 0.7186, 0.8942], ["O", 0.9834, 0.9473, 0.9667], ["Ba", 0.8465, 0.0106, 0.9333], ["B", 0.2425, 0.2917, 0.9093], ["Ba", 0.5538, 0.1548, 0.8092], ["Ba", 0.1032, 0.2805, 0.819], ["B", 0.9906, 0.3189, 0.5586], ["B", 0.9965, 0.8282, 0.9651], ["B", 0.3151, 0.1776, 0.8427], ["Ba", 0.6609, 0.0599, 0.594], ["O", 0.6335, 0.7026, 0.9292], ["B", 0.8042, 0.2131, 0.6495], ["Ba", 0.0348, 0.1014, 0.64], ["Ba", 0.3146, 0.0588, 0.5868], ["O", 0.3725, 0.5347, 0.6504], ["O", 0.5608, 0.348, 0.5889], ["N", 0.44, 0.2814, 0.8505], ["Ba", 0.3679, 0.7102, 0.8179], ["N", 0.3697, 0.8927, 0.7839], ["Ba", 0.7889, 0.2434, 0.8873], ["Ba", 0.5449, 0.8229, 0.6445], ["O", 0.0043, 0.975, 0.7588], ["B", 0.0832, 0.156, 0.5701], ["O", 0.8994, 0.8419, 0.7012], ["B", 0.0658, 0.592, 0.7889], ["O", 0.5404, 0.5606, 0.9658], ["O", 0.3329, 0.3153, 0.9301], ["O", 0.8738, 0.2008, 0.9669], ["B", 0.2061, 0.404, 0.8722], ["O", 0.2897, 0.413, 0.8944], ["O", 0.7956, 0.2812, 0.6283], ["B", 0.5015, 0.8511, 0.964], ["O", 0.7229, 0.484, 0.712], ["O", 0.5974, 0.1226, 0.9258], ["B", 0.6005, 0.1365, 0.9514], ["O", 0.8606, 0.0138, 0.8201], ["N", 0.1921, 0.0818, 0.8339], ["N", 0.1812, 0.2303, 0.7637], ["O", 0.0145, 0.4553, 0.5565], ["O", 0.7941, 0.9647, 0.6188], ["O", 0.9071, 0.6825, 0.619], ["O", 0.0291, 0.861, 0.649], ["Ba", 0.4766, 0.558, 0.7037], ["Ba", 0.3233, 0.0333, 0.9299], ["N", 0.6305, 0.2659, 0.9629], ["B", 0.8395, 0.4664, 0.7091], ["O", 0.1683, 0.7555, 0.9101], ["O", 0.6816, 0.8122, 0.8423], ["O", 0.6192, 0.2149, 0.8543], ["B", 0.0515, 0.7351, 0.9021], ["B", 0.5603, 0.2901, 0.8634], ["O", 0.6211, 0.3833, 0.8832], ["N", 0.4198, 0.3383, 0.5521], ["N", 0.0656, 0.2942, 0.8712], ["O", 0.5319, 0.7131, 0.5941], ["B", 0.5198, 0.7351, 0.5697], ["Ba", 0.2007, 0.539, 0.9309], ["O", 0.9992, 0.4584, 0.966], ["Ba", 0.8249, 0.8243, 0.5903], ["B", 0.5835, 0.598, 0.7948], ["O", 0.683, 0.1108, 0.6608], ["B", 0.0466, 0.1149, 0.7549], ["N", 0.6936, 0.4724, 0.5504], ["B", 0.0262, 0.1787, 0.8882], ["B", 0.5937, 0.6834, 0.9526], ["O", 0.9597, 0.5774, 0.6989], ["B", 0.0374, 0.7923, 0.6277], ["Ba", 0.7977, 0.6392, 0.6662], ["O", 0.6854, 0.6597, 0.7801], ["Ba", 0.0901, 0.4209, 0.744], ["Ba", 0.5371, 0.2254, 0.7288], ["O", 0.8871, 0.0689, 0.8876], ["O", 0.2439, 0.5141, 0.7079], ["Ba", 0.944, 0.9231, 0.8574], ["O", 0.5662, 0.0172, 0.7508], ["O", 0.9419, 0.3291, 0.929], ["N", 0.1663, 0.8358, 0.6153], ["O", 0.3942, 0.658, 0.5572], ["B", 0.2817, 0.2811, 0.9546], ["O", 0.1299, 0.8451, 0.9656], ["O", 0.6846, 0.8023, 0.6829], ["Ba", 0.7465, 0.9369, 0.7702], ["O", 0.2116, 0.3419, 0.965], ["Ba", 0.17, 0.957, 0.7899], ["O", 0.3111, 0.1888, 0.9662], ["O", 0.0165, 0.669, 0.7806], ["O", 0.4813, 0.5462, 0.8096], ["O", 0.8777, 0.6977, 0.9661], ["Ba", 0.1705, 0.878, 0.689], ["B", 0.7654, 0.8181, 0.7039], ["N", 0.1189, 0.1658, 0.9062], ["O", 0.9495, 0.1467, 0.745], ["Ba", 0.8404, 0.4628, 0.5943], ["Ba", 0.3344, 0.4348, 0.5946], ["O", 0.8339, 0.345, 0.7174], ["O", 0.6141, 0.8142, 0.9662], ["O", 0.5265, 0.4513, 0.6625], ["O", 0.2781, 0.5029, 0.8546], ["O", 0.0296, 0.0274, 0.5574], ["Ba", 0.7971, 0.1063, 0.7027], ["B", 0.2886, 0.8652, 0.6296], ["Ba", 0.872, 0.7039, 0.7429], ["Ba", 0.1355, 0.5177, 0.6688], ["B", 0.3051, 0.2348, 0.7678], ["B", 0.7196, 0.9252, 0.8264], ["O", 0.8512, 0.2108, 0.5576], ["O", 0.2833, 0.7993, 0.6522], ["Ba", 0.4969, 0.1957, 0.6535], ["Ba", 0.5322, 0.5522, 0.8621], ["B", 0.4063, 0.4292, 0.6502], ["O", 0.6435, 0.8328, 0.5572], ["B", 0.931, 0.3275, 0.954], ["N", 0.1184, 0.5135, 0.7957], ["N", 0.1027, 0.2874, 0.5585], ["O", 0.6199, 0.9453, 0.8145], ["O", 0.3707, 0.733, 0.966], ["O", 0.9322, 0.248, 0.6606]]}, "definitions": "The barrier for holes is the channel's valence edge less the insulator's, and that for electrons is the insulator's conduction edge less the channel's. By our own rule, the glass's valence edge passes over one filled level for every 20 anions, which in oxides usually puts it 0.2 to 0.7 eV under the highest, and with nitrogen can put it further. Its conduction edge passes over up to as many empty levels that are spread over fewer than ten atoms.", "run_times": ["r²SCAN and HSE06 on the channel's crystal (4 atoms): 11 s on 16 vCPUs (Intel Xeon).", "melt, quench and vibrations of the glass with PET-MAD, 6 runs (111 atoms): 1,633 to 2,477 s each on 4 vCPUs (AMD EPYC).", "r²SCAN relaxation of the glass in the DFT code, 6 runs (111 atoms): 252 to 804 s each on 16 vCPUs (AMD EPYC, Intel Xeon).", "levels of the glass in the DFT code, once with HSE06 and twice with dielectric-dependent PBE0, 6 runs (111 atoms): 382 to 798 s each on 16 vCPUs (Intel Xeon).", "melt and quench of the insulator on the channel with PET-MAD, 10 runs (296 atoms): 1,240 to 1,896 s each on 16 vCPUs (AMD EPYC).", "r²SCAN relaxation of the stack in the DFT code, 10 runs (386 atoms): 571 to 1,729 s each on 16 vCPUs (AMD EPYC, Intel Xeon)."]}